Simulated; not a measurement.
{"formula": "Mg2Zn3Ge", "space_group": "R-3m", "property": "orbital make-up of the electronic states", "method": {"name": "r²SCAN, with Löwdin's projections of the states", "program": "our DFT code", "known_error": "In our tests on 61 crystals, our DFT code and VASP agreed within 0.05 eV on a centre and 1 point on a share nine times in ten, but another choice of orbitals often changes a share by 10 to 60% of itself, and typically moves a centre by 0.1 eV, or by 0.3 for an early metal's d and 0.7 for a metal's p."}, "notes": ["Our DFT code projects the states on free atoms' orbitals, made orthogonal by Löwdin's method, and our own script averages over energy, so counts and shares are approximate.", "A shell's centre is the mean energy of the middle 80% of its filled states, over all its element's atoms, and its marks are the means around their 10% and 90% points. Its count includes its share of the bonds, so a formally empty shell has one too.", "In our tests against measurement (in arXiv:1505.05245 and arXiv:2007.11150), r²SCAN put the d states of Zn and Cd 1.6 to 3.2 eV too high.", "Energies are from the Fermi level, and states are counted down to −17 eV. A shell may have gaps between its marks, so its centre is a mean and needn't be a level. Weight in a distant band can pull a mark far out, and the centre too.", "Densities of states are of both spins, and are converged to about 5%, except beside narrow peaks and in dips. Those at the Fermi level are averaged over about 0.1 eV, so beside a steep edge they take in its tail."], "caution": "Some of these results are doubtful; see the notes after them.", "values": {"filled_shells": {"Zn 3d": {"electrons_per_atom": 10.0, "centre_eV": -7.96, "lower_mark_eV": -8.6, "upper_mark_eV": -7.5}, "Ge 4s": {"electrons_per_atom": 1.8, "centre_eV": -8.78, "lower_mark_eV": -10.9, "upper_mark_eV": -3.2}, "Ge 4p": {"electrons_per_atom": 4.0, "centre_eV": -3.67, "lower_mark_eV": -7.4, "upper_mark_eV": -1.0}}, "states_at_the_fermi_level_per_eV_per_atom": 0.29, "mean_states_per_eV_per_atom_in_ranges_from_the_fermi_level": {"−1.5 to 0 eV": 0.28, "−0.3 to 0 eV": 0.28, "0 to 0.3 eV": 0.28, "0 to 1.5 eV": 0.32}, "shares_at_the_fermi_level_percent": {"Ge 4p": 22, "Ge 4s": 2, "Zn 3d": 1, "the rest": 74}, "states_at_the_fermi_level_per_eV_per_atom_of_its_element": {"Zn 3d": 0.008, "Ge 4s": 0.039, "Ge 4p": 0.38}}, "structure": {"cell": {"a": 5.033, "c": 14.06}, "sites": [["Mg", "6c", 0, 0, 0.3859], ["Zn", "9d", 0.5, 0, 0.5], ["Ge", "3a", 0, 0, 0]], "relaxed_in": "r²SCAN", "starting_structure": "a calculated one from the Alexandria database"}, "ground_state": {"method": "r²SCAN", "program": "our DFT code", "energy_above_hull_meV_per_atom": 128, "magnetic_order": "none"}, "notes_on_the_results": {"notes": ["Within 1.5 eV of the Fermi level the density of states, per eV and atom and averaged over about 0.1 eV, is highest (0.37) at +0.65 eV. Within 1.5 eV of the Fermi level it is lowest (0.24) at −0.80 eV.", "The rest of the states lies in shells that aren't named, such as most elements' outer s, or in no orbital, as between the atoms. At the Fermi level it is so large that the named shells are a poor description. Most metals' empty p shells aren't projected on, so their neighbours' counts and shares take in part of that weight."]}, "run_times": {"this_property": ["Our DFT code, r²SCAN single point with density of states (6 atoms, 9×9×9 k-mesh, 16×16×16 k-mesh for the density of states): 9 s on 16 vCPUs (AMD EPYC)."]}}